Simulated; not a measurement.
{"material": "amorphous SiO₂/largely crystalline HfO₂ with an oxide layer of 75% V and 25% Ca", "family": "dipole layers between amorphous silica and largely crystalline hafnia", "design": {"dopant": "Ca", "codopant": "V", "share": 75}, "added_cations_1e14_per_cm2": {"Ca": 1.81, "V": 5.44}, "method": "Learned potentials made this structure. NEP89 quenched the two films, and PET-MAD relaxed them, and then, with every mass set to 25 u, melted the middle of the stack at 5000 K, held it at 3200 K for 4.5 ps, cooled it to 1400 K in 9 ps and then to 100 K, and relaxed it. r²SCAN at 500 eV (PAW, Γ point, dipole correction) then relaxed it for up to 12 steps, towards 0.12 eV/Å. Atoms tagged 0 stayed where the potentials put them, and those tagged 2 moved as one body. The undoped stacks' and crystalline oxides' values were calculated beforehand in the DFT code, with the same PAW files. A threshold shift is the vacuum step of a blank, which is the same stack with a layer of HfO₂, less this stack's.", "check_against_measurements": "This method missed its check: for six elements, differences between mean shifts were 0.32 V off, where 0.25 was allowed and predicting no change gives 0.44. That supports a large change's direction, and not its size. The other quantities are unchecked. No measured shift was compared for Ca. No measured shift was compared for V.", "limits": "There is no silicon channel, gate metal or fixed charge, and the layer was put at the interface by hand. The potentials have no explicit long-range electrostatics. PET-MAD's energies favour large dipoles more than r²SCAN's do, so it probably exaggerates differences between layers. The slab's free faces can set its gap. The melt's height is fixed by an assumed volume for each oxide, which the added thickness mostly repeats.", "note": "This is one small glass. Its step scatters from glass to glass by 0.6 to 1.2 V, depending on the layer, so only the mean of many is a prediction. A state's shares are as the DFT code divides it among the atoms, and another division would give other shares.", "zero_of_the_shifts": "The blank only adds HfO₂ to HfO₂, which should shift nothing, yet its vacuum step lies 0.26 ± 0.05 V from that of the stack with no layer, for an unknown cause. So the zero of these shifts is unsure by about that much, and those from the blank were mostly more negative than the measured ones.", "threshold_shift_of_all_cells_V": {"mean": -0.392, "standard_error": 0.072, "cells": 125, "mean_from_the_stack_with_no_layer": -0.116}, "r2SCAN": {"vacuum_step_hafnia_less_silica_eV": 0.498, "slab_gap_eV": 1.685, "highest_filled_state_shares": {"O": 0.96, "Si": 0.0, "Hf": 0.04, "V": 0.0, "Ca": 0.0}, "lowest_empty_state_shares": {"O": 0.28, "Si": 0.0, "Hf": 0.01, "V": 0.71, "Ca": 0.0}, "threshold_shift_V": -1.382, "largest_force_left_eV_per_angstrom": 0.112, "dopants": {"Ca": {"effective_coordination_number": 5.92, "oxygen_bond_angstrom": 2.369, "share_of_its_oxygens_on_Si": 0.18, "share_of_its_oxygens_on_Hf": 0.73}, "V": {"effective_coordination_number": 3.77, "oxygen_bond_angstrom": 1.696, "share_of_its_oxygens_on_Si": 0.14, "share_of_its_oxygens_on_Hf": 0.52}}, "Si_O_Si_bridges": 45, "oxygens_on_one_Si": 5, "O_O_bonds": 0}, "structure_from_the_learned_potentials": {"cell_angstrom": [10.5, 10.5, 30.0], "elements": "O Si O O O O Si O O O Si O O Si O O Si Si Si O O Si O O O Si Si O Si O O O Si O O Si Si O O Si O Si O Si O O O O Si Si O O Si O O Si O O Si O O O O O O O Si O O O Si O O O Hf O O O O O Hf O O Hf O O Hf O O O Hf O O O Hf O O O Hf O Hf O O O O O O O O O O O Hf O O Hf Hf Hf O O Hf O O Hf Hf Hf Hf Hf Hf Hf O O O Hf Hf Hf O O O O O O Hf O V O O O O V O O O V V O O Ca Ca O O O V O V O O O O", "tags": "0100100010110011011101001011001101001001100010000001001000010111011011111122122211121122122121122121112221121222221121222221212221111111211112121111111111111111111111111", "positions_angstrom": [[7.891, 5.193, 6.509], [9.32, 1.76, 10.65], [6.822, 0.282, 8.238], [1.609, 0.13, 8.189], [2.104, 1.143, 10.316], [0.536, 1.276, 6.068], [8.693, 3.921, 7.173], [8.406, 7.182, 8.21], [9.281, 5.896, 14.092], [0.491, 7.145, 8.102], [8.871, 4.634, 10.302], [7.821, 1.708, 10.048], [2.058, 3.404, 5.559], [9.74, 7.282, 9.149], [9.674, 6.079, 10.291], [6.886, 8.825, 10.159], [4.563, 2.6, 8.447], [1.897, 7.617, 12.573], [3.473, 5.031, 12.766], [7.354, 4.835, 10.838], [5.439, 8.671, 7.942], [9.843, 9.268, 11.411], [3.94, 5.146, 5.42], [1.858, 6.798, 5.829], [3.432, 7.957, 10.074], [4.308, 0.776, 6.119], [6.026, 5.711, 11.055], [0.744, 8.588, 11.919], [6.03, 9.64, 9.092], [7.02, 7.79, 6.036], [5.834, 9.325, 12.577], [3.834, 0.602, 12.122], [7.302, 1.797, 8.505], [9.749, 8.727, 9.876], [4.41, 7.724, 5.674], [0.564, 7.515, 6.506], [6.966, 8.498, 11.74], [9.622, 7.086, 5.878], [4.414, 2.258, 5.37], [3.714, 0.966, 10.54], [9.674, 0.406, 11.503], [1.221, 1.483, 8.991], [6.127, 2.892, 8.545], [3.434, 6.524, 6.156], [4.798, 5.03, 11.815], [3.928, 3.719, 7.493], [5.436, 10.142, 5.761], [4.317, 1.161, 7.71], [8.194, 6.815, 6.63], [3.628, 3.622, 5.904], [8.135, 2.38, 7.221], [2.377, 6.108, 12.105], [0.884, 2.815, 6.488], [3.536, 6.479, 7.766], [10.178, 1.584, 9.304], [1.424, 10.497, 6.567], [8.848, 4.271, 8.734], [2.868, 0.084, 5.831], [5.616, 8.594, 6.325], [9.514, 3.34, 11.122], [0.703, 9.109, 6.248], [6.47, 6.974, 12.017], [0.911, 1.696, 13.192], [4.798, 10.388, 9.905], [10.112, 3.799, 6.4], [4.138, 2.444, 9.994], [4.167, 7.034, 9.121], [1.507, 2.741, 8.004], [5.468, 6.188, 9.579], [8.495, 8.727, 12.203], [4.262, 9.739, 12.835], [3.3, 8.447, 12.708], [2.16, 6.585, 18.425], [1.472, 1.931, 18.813], [10.106, 0.679, 23.1], [8.359, 10.063, 22.814], [10.222, 1.057, 20.796], [6.607, 9.741, 24.625], [8.357, 7.34, 22.622], [8.354, 2.09, 22.614], [4.221, 5.214, 16.422], [4.885, 5.572, 18.352], [3.869, 5.492, 14.278], [4.856, 8.594, 24.203], [8.368, 1.547, 18.469], [6.548, 3.578, 13.696], [1.355, 8.595, 24.206], [1.355, 4.817, 22.816], [3.508, 3.449, 20.713], [4.855, 10.064, 22.811], [8.355, 3.341, 24.2], [6.548, 5.902, 20.962], [8.356, 4.815, 22.814], [3.202, 6.036, 20.991], [8.382, 5.666, 20.138], [3.107, 2.048, 24.57], [3.11, 7.3, 24.579], [5.044, 3.356, 15.925], [6.606, 5.928, 23.105], [10.114, 9.511, 18.63], [8.295, 1.971, 20.439], [6.612, 0.851, 20.927], [4.853, 4.816, 22.815], [6.602, 7.3, 24.573], [6.605, 2.049, 24.568], [7.846, 7.956, 19.373], [9.96, 3.755, 17.446], [4.852, 7.341, 22.619], [4.344, 2.03, 18.562], [4.853, 2.09, 22.614], [10.102, 2.047, 24.573], [1.355, 10.065, 22.813], [3.105, 0.679, 23.099], [1.352, 7.343, 22.624], [6.187, 8.815, 16.078], [1.052, 4.952, 17.847], [8.357, 8.593, 24.205], [1.663, 2.806, 20.65], [3.104, 9.741, 24.626], [1.352, 2.092, 22.616], [4.854, 3.341, 24.2], [10.107, 9.74, 24.629], [10.103, 7.298, 24.582], [1.431, 6.728, 20.413], [10.105, 5.931, 23.108], [1.157, 10.434, 19.548], [1.354, 3.343, 24.202], [6.607, 0.678, 23.098], [3.104, 5.931, 23.107], [6.379, 7.195, 17.765], [6.115, 6.065, 16.038], [2.56, 1.928, 15.299], [2.633, 4.008, 17.1], [2.924, 1.698, 17.311], [4.895, 4.978, 20.271], [4.851, 1.798, 20.431], [6.605, 4.489, 24.628], [4.966, 8.301, 18.685], [7.562, 5.612, 18.329], [10.106, 6.216, 21.104], [2.838, 0.902, 20.855], [10.105, 4.488, 24.63], [3.175, 8.293, 18.007], [3.104, 4.489, 24.63], [9.187, 8.07, 18.351], [10.023, 1.275, 16.31], [0.904, 4.22, 14.35], [0.238, 6.018, 16.246], [8.914, 3.789, 20.254], [0.336, 5.86, 14.562], [1.167, 4.564, 19.8], [2.934, 3.502, 12.747], [6.104, 3.343, 20.258], [6.399, 2.781, 15.06], [5.486, 10.274, 15.616], [2.334, 10.216, 17.836], [1.258, 7.277, 14.033], [5.151, 7.384, 14.452], [8.374, 5.36, 16.236], [7.86, 3.1, 16.01], [1.962, 8.638, 19.915], [3.704, 7.244, 16.359], [9.088, 2.297, 17.088], [10.109, 6.641, 18.747], [1.835, 2.726, 13.943], [8.392, 7.777, 16.888], [4.236, 9.843, 14.453], [6.472, 0.991, 14.839], [4.603, 0.362, 16.837]]}, "structure_after_r2SCAN": {"cell_angstrom": [10.5, 10.5, 30.0], "elements": "O Si O O O O Si O O O Si O O Si O O Si Si Si O O Si O O O Si Si O Si O O O Si O O Si Si O O Si O Si O Si O O O O Si Si O O Si O O Si O O Si O O O O O O O Si O O O Si O O O Hf O O O O O Hf O O Hf O O Hf O O O Hf O O O Hf O O O Hf O Hf O O O O O O O O O O O Hf O O Hf Hf Hf O O Hf O O Hf Hf Hf Hf Hf Hf Hf O O O Hf Hf Hf O O O O O O Hf O V O O O O V O O O V V O O Ca Ca O O O V O V O O O O", "tags": "0100100010110011011101001011001101001001100010000001001000010111011011111122122211121122122121122121112221121222221121222221212221111111211112121111111111111111111111111", "positions_angstrom": [[7.891, 5.193, 6.509], [9.321, 1.808, 10.649], [6.822, 0.282, 8.238], [1.609, 0.13, 8.189], [2.121, 1.141, 10.315], [0.536, 1.276, 6.068], [8.693, 3.921, 7.173], [8.406, 7.182, 8.21], [9.284, 6.697, 14.668], [0.491, 7.145, 8.102], [8.806, 4.665, 10.304], [7.825, 1.709, 10.043], [2.058, 3.404, 5.559], [9.74, 7.282, 9.149], [9.637, 6.089, 10.288], [6.917, 8.899, 10.179], [4.563, 2.6, 8.447], [1.99, 7.979, 12.808], [3.616, 5.476, 13.225], [7.288, 4.874, 10.853], [5.439, 8.671, 7.942], [9.896, 9.338, 11.423], [3.94, 5.146, 5.42], [1.858, 6.798, 5.829], [3.265, 7.977, 10.057], [4.308, 0.776, 6.119], [5.994, 5.792, 11.202], [0.801, 8.746, 11.982], [6.03, 9.64, 9.092], [7.02, 7.79, 6.036], [5.939, 9.495, 12.62], [4.001, 0.864, 12.123], [7.302, 1.797, 8.505], [9.793, 8.72, 9.907], [4.41, 7.724, 5.674], [0.564, 7.515, 6.506], [7.018, 8.607, 11.771], [9.622, 7.086, 5.878], [4.414, 2.258, 5.37], [3.74, 1.009, 10.535], [9.74, 0.483, 11.508], [1.221, 1.483, 8.991], [6.127, 2.892, 8.545], [3.434, 6.524, 6.156], [4.827, 5.231, 12.137], [3.928, 3.719, 7.493], [5.436, 10.142, 5.761], [4.317, 1.161, 7.71], [8.194, 6.815, 6.63], [3.628, 3.622, 5.904], [8.135, 2.38, 7.221], [2.498, 6.466, 12.476], [0.884, 2.815, 6.488], [3.536, 6.479, 7.766], [10.183, 1.629, 9.303], [1.424, 10.497, 6.567], [8.848, 4.271, 8.734], [2.868, 0.084, 5.831], [5.616, 8.594, 6.325], [9.461, 3.381, 11.125], [0.703, 9.109, 6.248], [6.57, 7.087, 12.002], [0.776, 2.381, 13.711], [4.784, 10.391, 9.906], [10.112, 3.799, 6.4], [4.117, 2.493, 9.978], [4.033, 6.99, 9.198], [1.507, 2.741, 8.004], [5.312, 6.166, 9.736], [8.549, 8.837, 12.222], [4.43, 10.063, 12.938], [3.359, 8.867, 12.858], [2.147, 7.403, 18.979], [1.438, 2.749, 19.379], [10.07, 1.581, 23.67], [8.322, 10.965, 23.383], [10.209, 1.943, 21.372], [6.57, 10.643, 25.195], [8.321, 8.241, 23.191], [8.318, 2.992, 23.183], [4.268, 5.97, 17.036], [4.868, 6.39, 18.926], [4.051, 6.116, 14.65], [4.819, 9.496, 24.772], [8.391, 2.422, 19.026], [6.526, 4.278, 14.224], [1.318, 9.497, 24.776], [1.318, 5.719, 23.385], [3.458, 4.27, 21.187], [4.819, 10.966, 23.38], [8.319, 4.242, 24.769], [6.511, 6.742, 21.527], [8.32, 5.716, 23.383], [3.159, 6.879, 21.56], [8.352, 6.515, 20.736], [3.07, 2.95, 25.139], [3.074, 8.201, 25.148], [5.083, 4.122, 16.497], [6.569, 6.83, 23.674], [10.053, 10.352, 19.27], [8.285, 2.81, 21.02], [6.589, 1.734, 21.494], [4.817, 5.718, 23.384], [6.566, 8.202, 25.143], [6.568, 2.95, 25.137], [7.787, 8.794, 19.954], [9.934, 4.657, 18.009], [4.815, 8.243, 23.188], [4.355, 2.544, 19.06], [4.817, 2.992, 23.183], [10.066, 2.949, 25.142], [1.319, 10.967, 23.382], [3.069, 1.581, 23.668], [1.316, 8.245, 23.193], [6.107, 9.61, 16.587], [1.085, 5.778, 18.396], [8.321, 9.495, 24.774], [1.599, 3.653, 21.206], [3.068, 10.643, 25.196], [1.316, 2.994, 23.186], [4.818, 4.242, 24.769], [10.071, 10.642, 25.199], [10.066, 8.2, 25.151], [1.403, 7.57, 20.976], [10.069, 6.832, 23.677], [1.153, 11.258, 20.162], [1.317, 4.245, 24.771], [6.571, 1.579, 23.668], [3.068, 6.833, 23.676], [6.378, 8.025, 18.356], [6.137, 6.865, 16.629], [2.378, 2.667, 15.873], [2.658, 4.782, 17.685], [2.847, 2.454, 17.873], [4.847, 5.824, 20.877], [4.814, 2.628, 20.97], [6.568, 5.391, 25.197], [4.894, 9.137, 19.142], [7.551, 6.448, 18.912], [10.072, 7.097, 21.657], [2.774, 1.753, 21.427], [10.068, 5.39, 25.199], [3.11, 9.103, 18.482], [3.067, 5.391, 25.199], [9.146, 8.923, 18.944], [10.098, 2.146, 16.926], [0.862, 4.961, 14.861], [0.358, 6.863, 16.743], [8.867, 4.634, 20.841], [0.359, 6.614, 15.065], [1.124, 5.416, 20.349], [2.966, 3.996, 13.38], [6.013, 4.186, 20.736], [6.43, 3.541, 15.626], [5.384, 10.974, 15.957], [2.226, 11.011, 18.402], [1.354, 7.864, 14.305], [5.137, 8.045, 15.003], [8.417, 6.226, 16.843], [7.906, 3.921, 16.524], [1.97, 9.459, 20.448], [3.639, 7.942, 16.842], [9.116, 3.162, 17.656], [10.081, 7.499, 19.274], [1.706, 3.401, 14.485], [8.349, 8.656, 17.461], [4.508, 10.341, 14.527], [6.451, 1.743, 15.437], [4.253, 1.001, 16.998]]}, "run_times": ["melt and quench of 2 cells with the learned potential PET-MAD, 64 runs (169 atoms): 3,159 to 12,857 s each on 4 vCPUs (AMD EPYC, Intel Xeon).", "r²SCAN relaxation, 128 runs (169 atoms): 112 to 1,063 s each on 16 vCPUs (AMD EPYC, Intel Xeon).", "HSE06 single point, 4 runs (169 atoms): 953 to 1,256 s each on 16 vCPUs (AMD EPYC, Intel Xeon)."]}